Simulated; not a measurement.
{"film": "amorphous SrTiO₃", "guest": "Mo", "method": "Plane-wave PAW DFT in our DFT code, at Γ, in fixed periodic cells with one added atom of the guest. Many starts were proposed by a learned potential, and r²SCAN found every structure here, with a cutoff of 330 eV, coarse grids and a held total spin. Energies are single points at those structures, with a free spin and the program's search for lower electronic states, in r²SCAN, r²SCAN+rVV10 and PBEsol at 570 eV, and in HSE06 and DD-PBE0 at 510 eV. (The cutoffs are smooth, and the program's warnings quote their upper ends, 10% higher.) Another method may prefer another site, spin or path than r²SCAN's. DD-PBE0 is PBE0 with 1/ε∞ of exact exchange, here 0.26. A full shell with a wide gap was tested for a magnetic state only in r²SCAN. There is no spin–orbit coupling, and no thermal or zero-point term. A cell's highest filled and lowest empty Kohn–Sham levels are given where they lie at the guest, shifted for its images, which can put them outside the gap.", "cells": "The film is modelled by 6 periodic cells, with no surface, which were chosen from 8 for a low energy and a wide gap. First the learned potential PET-MAD-S 1.6 quenched them from the melt at a median rate of about 60 K/ps, with springs to keep hot anions from pairing. r²SCAN, in an earlier build of our DFT code, then aged each by keeping whichever of over 100 local disturbances lowered it, and r²SCAN+rVV10 relaxed it to zero stress. This record uses 2 of them.", "check_against_measurements": "We found no measured energy of solution or charge level to check these against. Ten ions' bonds in silica, two silicate glasses and As₂Se₃ were a mean of 3.7% from those in X-ray absorption, and mostly too long, which missed our mark of 3%. The measured ions have compensating charges nearby, which these lack, and six are in a glass of another composition.", "known_errors": "Cells scatter by a median 0.14 eV, and in 10 trials another seed's first search moved the stablest energy by a mean of 0.15 eV (each about 6% of a typical one), and at worst by 0.65 eV. In cells four times as large, 9 energies at charge +1 moved by a mean of 0.02 eV (about 1%), 16 at +2 by 0.10 eV (2%), and 10 at higher charges by 0.25 eV (5%), and at worst by 0.53 eV. About a tenth of charged sites have a potential that is centred away from the guest, and can be further off. VASP's r²SCAN, at the same structures, differed from 21 energies of solution by a mean of 0.04 eV (1.5%). A search twice as hard found a site over 0.1 eV lower for 16 of 81 charges, and ended that much higher for 3. Real films have rarer and deeper sites, and other defects, than a few small cells do, and their density may differ.", "film_alone": {"atoms_in_a_cell": {"O": 63, "Sr": 21, "Ti": 21}, "density_g_per_cm3": 4.22, "r²SCAN_permittivity_at_Γ_as_a_median_of_three_cells": {"static": 15.32, "optical": 3.8}, "gap_at_Γ_eV": {"r²SCAN": 3.57, "r²SCAN+rVV10": 3.56, "PBEsol": 3.17, "HSE06": 4.8, "DD-PBE0": 5.67}}, "definitions": "An energy of solution is that of moving one atom from its own crystal (bcc Mo, relaxed in each semilocal method on a dense mesh), or from the vacuum, to the lowest site found in a cell. Any electrons go to or from the middle of that method's gap. A real contact sets another Fermi level, and each eV higher adds the charge × 1 eV, so a negative energy needn't mean that the metal dissolves. A charge is the whole cell's, and needn't be the guest's oxidation state. Its images are corrected by Kumagai and Oba's scheme. Charges from 0 to +6 were tried. A learned potential relaxed over 100 starts in a cell, in its voids and its bonds, and at each charge r²SCAN relaxed the lowest few and some others. In cell 1 r²SCAN also started from low sites found there for Ru and W. In cell 2 r²SCAN also started from low sites found there for Mn, Co and Ru. The guest replaces no atom, so a slow reaction with the film could end lower. A charge has values only if r²SCAN leaves no loose electron, hole or spin in the film in at least half of the cells, though the film's own bonds may take up or give a pair of electrons. A level under 0 or over the gap lies in a band. Two of the film's atoms count as bonded up to 0.33 Å over their covalent radii's sum, unless both are Si, Ge, B or P and they share two or more N, O or C neighbours. A bond is listed as broken or made only if their distance also changes by over 0.5 Å, and a metal's contacts with metals, Si or Ge aren't listed.", "stablest_charge_at_mid-gap": {"r²SCAN": "+4", "r²SCAN+rVV10": "+4", "HSE06": "+4", "DD-PBE0": "+4"}, "its_mean_energy_of_solution_eV": {"from_its_crystal": {"r²SCAN": -0.91, "r²SCAN+rVV10": -0.99}, "from_the_free_atom": {"r²SCAN": -6.53, "r²SCAN+rVV10": -6.98, "HSE06": -6.54, "DD-PBE0": -6.58}}, "references'_moments_μB": {"the_free_atom": 6.0}, "mean_charge_levels_over_the_valence_edge_eV": {"r²SCAN": {"+5/+4": 1.61, "+4/+3": 2.13, "+3/0": 2.82}, "r²SCAN+rVV10": {"+6/+5": 1.05, "+5/+4": 1.6, "+4/+3": 2.12, "+3/0": 2.82}, "PBEsol": {"+6/+5": 1.07, "+5/+4": 1.56, "+4/+3": 2.06, "+3/0": 2.32}, "HSE06": {"+6/+5": 1.62, "+5/+4": 2.28, "+4/+3": 2.87, "+3/+2": 3.57, "+2/0": 3.61}, "DD-PBE0": {"+6/+5": 2.03, "+5/+4": 2.7, "+4/+3": 3.31, "+3/+2": 4.01, "+2/0": 4.09}}, "methods_agree_on": {"the_stablest_charge": true, "the_sign_from_its_crystal": true, "the_sign_from_the_free_atom": true}, "by_charge": {"0": {"mean_from_its_crystal_eV": {"r²SCAN": 2.55, "r²SCAN+rVV10": 2.46, "PBEsol": 2.34}, "mean_from_the_free_atom_eV": {"r²SCAN": -3.06, "r²SCAN+rVV10": -3.53, "PBEsol": -4.78, "HSE06": -2.49, "DD-PBE0": -2.43}, "r²SCAN_lowest_sites": {"cell 1": {"from_its_crystal_eV": 2.36, "film's_bonds_changed": {"broken": {"Ti–O": 5, "Sr–O": 5}, "made": {"Sr–O": 7, "Ti–O": 3}}, "neighbours_Å": "O 1.95, O 2.00, O 2.03, O 2.20, Ti 2.32, O 2.56", "guest's_Bader_charge_e": 1.13, "cell's_moment_μB": 0, "highest_filled_level": {"over_the_film's_valence_edge_eV": 2.2, "share_on_the_guest": 0.41}, "atoms_within_3.6_Å_of_the_guest_xyz": "O 1.53 -0.41 -1.15; O -1.15 1.01 1.29; O -1.47 -0.06 -1.40; O 1.28 0.00 1.79; Ti 0.16 -2.12 0.92; O 1.68 1.93 -0.08; Ti -1.41 -1.96 -1.42; Ti -1.55 -0.47 2.42; Ti 2.57 1.08 -1.80; O 1.93 -2.65 0.59; Ti 2.92 0.76 1.49; O -1.05 -3.22 -0.03; Ti 0.57 3.30 -0.56; O -0.64 -2.16 2.63; Sr -3.38 0.92 -0.04"}, "cell 2": {"film's_bonds_changed": {"broken": {"Sr–O": 1, "Ti–O": 1}, "made": {"Sr–O": 1}}, "neighbours_Å": "O 1.98, O 2.09, O 2.09, O 2.13, O 2.19, Ti 2.48", "guest's_Bader_charge_e": 1.3, "cell's_moment_μB": 0, "highest_filled_level": {"over_the_film's_valence_edge_eV": 2.76, "share_on_the_guest": 0.37}, "atoms_within_3.6_Å_of_the_guest_xyz": "O -1.73 -0.95 -0.09; O 1.70 -0.28 1.19; O 0.77 -1.69 -0.97; O -0.40 1.56 1.40; O 0.81 1.29 -1.58; Ti -2.08 0.44 1.28; Ti 0.34 -0.74 2.50; Ti 1.05 -0.46 -2.46; O -2.79 1.57 -0.20; Sr -0.35 3.28 -0.23; O -1.61 -0.62 2.92; Sr -1.08 -3.29 0.19"}}}, "+1": {"mean_from_its_crystal_eV": {"r²SCAN": 1.61, "r²SCAN+rVV10": 1.53, "PBEsol": 1.64}, "mean_from_the_free_atom_eV": {"r²SCAN": -4.01, "r²SCAN+rVV10": -4.46, "PBEsol": -5.48, "HSE06": -3.65, "DD-PBE0": -3.62}, "r²SCAN_lowest_sites": {"cell 1": {"from_its_crystal_eV": 1.58, "charge_correction_in_that_eV": 0.1, "film's_bonds_changed": {"broken": {"Ti–O": 3, "Sr–O": 3}, "made": {"Sr–O": 3, "Ti–O": 2}}, "neighbours_Å": "O 1.99, O 2.01, O 2.10, O 2.13, O 2.29, Ti 2.40", "guest's_Bader_charge_e": 1.3, "cell's_moment_μB": 1.0, "guest's_Hirshfeld_moment_μB": 0.88, "highest_filled_level": {"over_the_film's_valence_edge_eV": 2.19, "share_on_the_guest": 0.35}}, "cell 2": {"charge_correction_in_that_eV": 0.12, "film's_bonds_changed": {"broken": {"Sr–O": 1, "Ti–O": 1}, "made": {"Sr–O": 1}}, "neighbours_Å": "O 1.96, O 2.05, O 2.11, O 2.11, O 2.35, Ti 2.47", "guest's_Bader_charge_e": 1.4, "cell's_moment_μB": 1.0, "guest's_Hirshfeld_moment_μB": 0.76, "highest_filled_level": {"over_the_film's_valence_edge_eV": 2.16, "share_on_the_guest": 0.42}}}}, "+2": {"mean_from_its_crystal_eV": {"r²SCAN": 0.55, "r²SCAN+rVV10": 0.46, "PBEsol": 1.23}, "mean_from_the_free_atom_eV": {"r²SCAN": -5.06, "r²SCAN+rVV10": -5.53, "PBEsol": -5.89, "HSE06": -4.9, "DD-PBE0": -4.93}, "r²SCAN_lowest_sites": {"cell 1": {"from_its_crystal_eV": 0.1, "charge_correction_in_that_eV": 0.26, "film's_bonds_changed": {"broken": {"Sr–O": 45, "Ti–O": 13}, "made": {"Sr–O": 42, "Ti–O": 15}}, "neighbours_Å": "O 2.03, O 2.07, O 2.07, O 2.10, O 2.18, O 2.20", "guest's_Bader_charge_e": 1.98, "cell's_moment_μB": 2.0, "guest's_Hirshfeld_moment_μB": 2.04}, "cell 2": {"charge_correction_in_that_eV": 0.45, "film's_bonds_changed": "none", "neighbours_Å": "O 1.99, O 2.03, O 2.05, O 2.09, O 2.19", "guest's_Bader_charge_e": 1.64, "cell's_moment_μB": 2.0, "guest's_Hirshfeld_moment_μB": 1.59, "highest_filled_level": {"over_the_film's_valence_edge_eV": 1.99, "share_on_the_guest": 0.33}}}}, "+3": {"mean_from_its_crystal_eV": {"r²SCAN": -0.57, "r²SCAN+rVV10": -0.66, "PBEsol": 0.14}, "mean_from_the_free_atom_eV": {"r²SCAN": -6.18, "r²SCAN+rVV10": -6.64, "PBEsol": -6.98, "HSE06": -6.07, "DD-PBE0": -6.11}, "r²SCAN_lowest_sites": {"cell 1": {"from_its_crystal_eV": -1.23, "charge_correction_in_that_eV": 0.4, "film's_bonds_changed": {"broken": {"Sr–O": 45, "Ti–O": 13}, "made": {"Sr–O": 41, "Ti–O": 15}}, "neighbours_Å": "O 2.03, O 2.08, O 2.08, O 2.10, O 2.17, O 2.20", "guest's_Bader_charge_e": 1.99, "cell's_moment_μB": 3.0, "guest's_Hirshfeld_moment_μB": 2.02, "highest_filled_level": {"over_the_film's_valence_edge_eV": 2.12, "share_on_the_guest": 0.53}, "atoms_within_3.6_Å_of_the_guest_xyz": "O -0.01 1.87 0.79; O -1.47 -0.62 1.32; O 1.58 -0.57 1.21; O -1.27 0.30 -1.64; O 1.46 0.15 -1.60; O 0.01 -2.14 -0.51; Ti 1.50 -1.83 -1.47; Ti -1.09 0.16 3.02; Sr -0.97 2.99 -1.14; Sr -2.42 -1.95 -1.29; Sr 2.07 1.56 2.17; Ti 0.76 0.46 -3.47"}, "cell 2": {"charge_correction_in_that_eV": 0.71, "film's_bonds_changed": {"broken": {"Sr–O": 5, "Ti–O": 3}, "made": {"Sr–O": 4, "Ti–O": 2}}, "neighbours_Å": "O 2.02, O 2.05, O 2.11, O 2.13, O 2.14, O 2.15", "guest's_Bader_charge_e": 1.93, "cell's_moment_μB": 3.0, "guest's_Hirshfeld_moment_μB": 2.14, "highest_filled_level": {"over_the_film's_valence_edge_eV": 1.73, "share_on_the_guest": 0.53}}}}, "+4": {"mean_from_its_crystal_eV": {"r²SCAN": -0.91, "r²SCAN+rVV10": -0.99}, "mean_from_the_free_atom_eV": {"r²SCAN": -6.53, "r²SCAN+rVV10": -6.98, "HSE06": -6.54, "DD-PBE0": -6.58}, "r²SCAN_lowest_sites": {"cell 1": {"from_its_crystal_eV": -1.74, "charge_correction_in_that_eV": 1.04, "film's_bonds_changed": {"broken": {"Sr–O": 45, "Ti–O": 14}, "made": {"Sr–O": 40, "Ti–O": 15}}, "neighbours_Å": "O 1.85, O 1.97, O 2.01, O 2.08, O 2.15, O 2.19", "guest's_Bader_charge_e": 2.3, "cell's_moment_μB": 2.0, "guest's_Hirshfeld_moment_μB": 1.33, "highest_filled_level": {"over_the_film's_valence_edge_eV": 1.61, "share_on_the_guest": 0.51}, "lowest_empty_level": {"over_the_film's_valence_edge_eV": 2.48, "share_on_the_guest": 0.4}}, "cell 2": {"charge_correction_in_that_eV": 1.32, "film's_bonds_changed": {"broken": {"Sr–O": 5, "Ti–O": 4}, "made": {"Sr–O": 5, "Ti–O": 2}}, "neighbours_Å": "O 1.96, O 1.98, O 2.00, O 2.01, O 2.13, O 2.15", "guest's_Bader_charge_e": 2.25, "cell's_moment_μB": 2.0, "guest's_Hirshfeld_moment_μB": 1.5, "highest_filled_level": {"over_the_film's_valence_edge_eV": 1.04, "share_on_the_guest": 0.6}, "lowest_empty_level": {"over_the_film's_valence_edge_eV": 2.16, "share_on_the_guest": 0.42}}}}, "+5": {"mean_from_its_crystal_eV": {"r²SCAN": -0.74, "r²SCAN+rVV10": -0.81, "PBEsol": -0.3}, "mean_from_the_free_atom_eV": {"r²SCAN": -6.35, "r²SCAN+rVV10": -6.8, "PBEsol": -7.42, "HSE06": -6.41, "DD-PBE0": -6.45}, "r²SCAN_lowest_sites": {"cell 1": {"from_its_crystal_eV": -1.72, "charge_correction_in_that_eV": 1.91, "film's_bonds_changed": {"broken": {"Sr–O": 45, "Ti–O": 14}, "made": {"Sr–O": 40, "Ti–O": 15}}, "neighbours_Å": "O 1.76, O 1.94, O 1.98, O 2.00, O 2.06, O 2.25", "guest's_Bader_charge_e": 2.58, "cell's_moment_μB": 1.0, "guest's_Hirshfeld_moment_μB": 0.73, "highest_filled_level": {"over_the_film's_valence_edge_eV": 0.99, "share_on_the_guest": 0.55}, "lowest_empty_level": {"over_the_film's_valence_edge_eV": 1.94, "share_on_the_guest": 0.51}}, "cell 2": {"charge_correction_in_that_eV": 2.16, "film's_bonds_changed": {"broken": {"Sr–O": 5, "Ti–O": 5}, "made": {"Sr–O": 6, "Ti–O": 3}}, "neighbours_Å": "O 1.76, O 1.97, O 1.99, O 2.00, O 2.03, O 2.12", "guest's_Bader_charge_e": 2.55, "cell's_moment_μB": 1.0, "guest's_Hirshfeld_moment_μB": 0.77, "highest_filled_level": {"over_the_film's_valence_edge_eV": 0.35, "share_on_the_guest": 0.58}, "lowest_empty_level": {"over_the_film's_valence_edge_eV": 1.85, "share_on_the_guest": 0.53}}}}}, "doubts": ["Some of these results are doubtful; see the notes after them."], "notes_on_the_results": {"doubts": ["At charge 0 in cell 1, the program questions the state or energy in HSE06 (unconfirmed_nonmagnetic_state).", "At charge 0 in cell 2, the state in HSE06 and DD-PBE0 has opposite spins on different atoms, but the structure was found without spin.", "At charge +2 in cell 1, in r²SCAN, r²SCAN+rVV10, PBEsol, HSE06 and DD-PBE0, an electron lies in the film, away from the guest.", "At charge +2, the cells' sites rank quite differently in PBEsol than in r²SCAN, so the mean there is probably too high, and its levels unsure.", "At charge +3, the cells' sites rank quite differently in PBEsol than in r²SCAN, so the mean there is probably too high, and its levels unsure.", "At charge +4, the cells' sites rank quite differently in PBEsol than in r²SCAN, so the mean there is probably too high, and its levels unsure.", "At charge +5, the cells' sites rank quite differently in PBEsol than in r²SCAN, so the mean there is probably too high, and its levels unsure.", "At charge +6, the cells' sites rank quite differently in PBEsol than in r²SCAN, so the mean there is probably too high, and its levels unsure."]}, "run_times": ["the guest's starting places, by geometry alone, 2 runs: 11 s each on 4 vCPUs (Intel Xeon).", "relaxations with a learned potential, and not DFT, 28 runs (106 atoms): 8 to 36 s each on one shared H100.", "relaxations at each charge, in r²SCAN at the searches' cutoff, in our DFT code, 2 runs (106 atoms): 367 to 402 s each on one H100.", "relaxations at each charge, in r²SCAN at the searches' cutoff, in our DFT code, 15 runs (106 atoms): 481 to 6,508 s each on 4 vCPUs (AMD EPYC, AMD EPYC 9755, Intel Xeon).", "relaxations of the film with the guest taken out, in r²SCAN at the searches' cutoff, in our DFT code, 3 runs (105 atoms): 192 to 1,646 s each on 4 vCPUs (AMD EPYC 9755).", "single points in r²SCAN, with the search for lower states, in our DFT code, 4 runs (105 atoms): 88 to 639 s each on 8 vCPUs (AMD EPYC 9755, Intel Xeon).", "single points in r²SCAN, then r²SCAN+rVV10, then PBEsol, with the search for lower states, in our DFT code, 16 runs (105 to 106 atoms): 117 to 1,095 s each on 8 vCPUs (AMD EPYC, AMD EPYC 9755, Intel Xeon).", "single points in HSE06, then DD-PBE0, with the search for lower states, in our DFT code, 2 runs (105 atoms): 17 to 21 s each on one H200.", "single points in HSE06, then DD-PBE0, with the search for lower states, in our DFT code, 14 runs (106 atoms): 18 to 70 s each on one H100.", "the free atom in r²SCAN, in our DFT code (1 atoms): 24 s on 8 vCPUs (AMD EPYC).", "the free atom in r²SCAN+rVV10, in our DFT code (1 atoms): 32 s on 8 vCPUs (AMD EPYC).", "the free atom in PBEsol, in our DFT code (1 atoms): 15 s on 8 vCPUs (AMD EPYC).", "the free atom in HSE06, in our DFT code (1 atoms): 23 s on 8 vCPUs (AMD EPYC).", "the free atom in DD-PBE0, in our DFT code (1 atoms): 56 s on 8 vCPUs (AMD EPYC).", "the guest's own crystal, relaxed in r²SCAN, in our DFT code (1 atoms): 11 s on 8 vCPUs (AMD EPYC).", "the guest's own crystal, relaxed in r²SCAN+rVV10, in our DFT code (1 atoms): 14 s on 8 vCPUs (AMD EPYC).", "the guest's own crystal, relaxed in PBEsol, in our DFT code (1 atoms): 8 s on 8 vCPUs (AMD EPYC)."]}